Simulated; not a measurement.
{"formula": "Np3Se5", "space_group": "Pnma", "property": "orbital make-up of the electronic states", "method": {"name": "r²SCAN, with Löwdin's projections of the states", "program": "our DFT code", "known_error": "In our tests on 61 crystals, our DFT code and VASP agreed within 0.05 eV on a centre and 1 point on a share nine times in ten, but another choice of orbitals often changes a share by 10 to 60% of itself, and typically moves a centre by 0.1 eV, or by 0.3 for an early metal's d and 0.7 for a metal's p."}, "notes": ["Our DFT code projects the states on free atoms' orbitals, made orthogonal by Löwdin's method, and our own script averages over energy, so counts and shares are approximate.", "A shell's centre is the mean energy of the middle 80% of its filled states, over all its element's atoms, and its marks are the means around their 10% and 90% points. Its count includes its share of the bonds, so a formally empty shell has one too.", "Energies are from the valence-band top, and states are counted down to −12 eV, or −17 for Np 6d and Se 4p. A shell may have gaps between its marks, so its centre is a mean and needn't be a level. Weight in a distant band can pull a mark far out, and the centre too.", "In reality the 5f states of Np are much changed by spin–orbit coupling and by correlation, which are left out, so their figures are only a rough guide.", "The shares of the highest filled and the lowest empty state are means over any states that are degenerate with them. Those within 0.3 eV can differ, since a flatter band nearby can outweigh that state.", "The rest of the states lies in shells that aren't named, such as most elements' outer s, or in no orbital, as between the atoms. Most metals' empty p shells aren't projected on, so their neighbours' counts and shares take in part of that weight.", "The d shell of Np is wide enough to take in part of the neighbours' states, so its weight in the filled states can be too high.", "These states are calculated without spin–orbit coupling, which would split Se 4p, and could mix or swap the make-up of the band edges.", "The remaining notes are on the crystal's structure and ground state.", "A partly filled 5f shell has several states in r²SCAN, and a calculation can end in one that is up to 0.1 eV per atom above the lowest, with another gap and another ranking of the magnetic orders.", "The ground state's moments on neptunium are the spins alone, without the orbital moments that spin–orbit coupling brings. The real moments on neptunium, and their order, may be quite different, or they may vanish.", "r²SCAN puts the filled 5f levels of neptunium too high and the empty ones too low, so the real gap may be much wider than r²SCAN's.", "The ground state's band edges weren't searched for again with spin–orbit coupling, so its gap with that may be too wide. The ground state's two gaps alone don't show whether spin–orbit coupling has inverted the bands.", "With spin–orbit coupling a gap in r²SCAN is usually too narrow, unless the bands are inverted, so it needn't be nearer the real one than the gap without.", "r²SCAN can choose the wrong magnetic order, or give one to a crystal that really has none."], "structure": {"cell": {"a": 12.426, "b": 8.423, "c": 7.857}, "sites": [["Np", "4c", 0.0048, 0.25, 0.0617], ["Np", "8d", 0.1768, 0.4982, 0.5221], ["Se", "4c", 0.0009, 0.25, 0.4564], ["Se", "4c", 0.1868, 0.25, 0.8331], ["Se", "4c", 0.2874, 0.25, 0.3068], ["Se", "8d", 0.0971, 0.5388, 0.1671]], "relaxed_in": "r²SCAN", "starting_structure": "a measured one from the Crystallography Open Database"}, "values": {"filled_shells": {"Np 6d": {"electrons_per_atom": 2.0, "centre_eV": null, "lower_mark_eV": null, "upper_mark_eV": -1.5}, "Np 5f": {"electrons_per_atom": 4.1, "centre_eV": -0.82, "lower_mark_eV": -2.1, "upper_mark_eV": -0.3}, "Se 4p": {"electrons_per_atom": 4.4, "centre_eV": -2.75, "lower_mark_eV": -4.4, "upper_mark_eV": -1.2}}, "shares_within_0.3_eV_of_the_valence_band_top_percent": {"Np 5f": 78, "Se 4p": 16, "Np 6d": 5, "the rest": 1}, "shares_within_0.3_eV_of_the_conduction_band_bottom_percent": {"Np 5f": 86, "Np 6d": 7, "Se 4p": 6, "the rest": 2}, "shares_of_the_highest_filled_state_percent": {"Np 5f": 72, "Se 4p": 22, "Np 6d": 5, "the rest": 1}, "shares_of_the_lowest_empty_state_percent": {"Np 5f": 96, "Se 4p": 2, "Np 6d": 1, "the rest": 1}, "other_spins_edge_below_the_valence_band_top_eV": 0.52, "other_spins_edge_above_the_conduction_band_bottom_eV": 0.77, "top_and_bottom_have_opposite_spins": false}, "ground_state": {"method": "r²SCAN", "program": "our DFT code", "energy_above_hull_meV_per_atom": 0, "magnetic_order": "ferromagnetic"}, "notes_on_the_results": {"notes": ["Part of Np 6d lies far down, among the s bands, which pull its lower mark down to −12.6 eV, and can pull its centre too, which comes out at −4.23 eV, so neither is given as a value."]}, "run_times": {"this_property": ["Our DFT code, r²SCAN single point with density of states (32 atoms, 48 k-points, 245-point k-mesh for the density of states, spin-polarised): 20 min on 16 vCPUs (Intel Xeon)."]}}